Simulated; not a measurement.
{"film": "amorphous In–Ga–Zn oxide (In:Ga:Zn = 3:1:1)", "defect": "one added H", "series": "Added H atoms in amorphous In–Ga–Zn oxide (In:Ga:Zn = 3:1:1), from site to site", "method": "Plane-wave PAW DFT in our DFT code, at the one k-point (¼, ¼, ¼) and at the film's own fixed lattice. r²SCAN found the structures, with the middle of a smooth cutoff at 330 eV in the searches and then at 540 eV. HSE06, DD-PBE0 and HISS are single points at those structures, at 510 eV. DD-PBE0 has 1/ε∞ = 0.26 of exact exchange, by the film's calculated ε∞, and HISS is a double range-separated hybrid. An even number of electrons was relaxed without spin, and then tested for a lower magnetic state in r²SCAN, but in the hybrids only at saddles with a narrow gap. \"HSE06, relaxed\" is no single point, but has each structure converged again in HSE06. At each charge DFT relaxed starting structures about the site, and for a full shell that stayed there a learned potential proposed more. The lowest form at the site was taken, which needn't be the lowest in the cell. Where hops were searched, it then settled, step by step, into any lower minimum that it reaches with its electrons kept, either over less than 0.2 eV or, if that minimum is no hop away, by a way no higher than its lowest hop. Values are for the settled form unless they say otherwise. H was searched throughout one sphere, of radius 3.5 Å about an O, so its forms lie at different places. At +1 it's a hydroxyl. At −1 it was searched as H⁻ on metal, and separately as a hydroxyl beside two electrons that metals trap within 4.2 Å of the H, and a level takes the lower of those in each method unless it says otherwise. That second search mostly began by drawing two metals together as the O between them made way. It had no learned potential, hops or settling, so how fast its form arises is unknown, and charge 0 wasn't started from it. A formation energy has the Fermi level at the conduction edge, counts O from ½O₂ and H from ½H₂ at rest, and has Kumagai and Oba's correction for a charge's images. A level (q/q′) is the Fermi level at which those charges tie. Levels are counted from the same method's conduction edge in the perfect cell, with its atoms at rest, so a negative one is in the gap and a positive one in the band. That edge is at Γ, from a 2×2×2 mesh. Electrons that spread over more than a quarter of the atoms are the band's, and give no value. Atoms' shares and charges, lengths and harmonic wavenumbers are r²SCAN's. A free energy adds the ideal gas and three modes for each atom that comes or goes, and no other change in the film's vibrations or edges. To see whether the glass itself had relaxed, each full shell's form was undone, with any missing O put back in the best of up to 25 holes. A form one hop away wasn't, and may include such a gain. It's the end of one of the lowest few hops, and others may end lower. In, Ga and Zn count as bonded to O within 2.65, 2.35 and 2.5 Å, and to H within 2.45, 2.2 and 2.25. A bond to O is broken or made if it passes that by 0.15 Å on both sides. Coordinates are in Å from the O, the vacant site, the H or the middle of two H.", "film's_making": "The film is modelled by 8 cubic, periodic and stoichiometric cells of 168 atoms, with no surface and no hydrogen of their own. A learned potential cooled each from a melt, at 10 K/ps from 1,900 to 700 K, at no pressure. r²SCAN relaxed the cells to zero pressure, though a cube keeps a shear stress of about 1 GPa, and aged them: it put a vacancy (neutral, and +2) or a proton at each O, or a hydride beside each metal atom, relaxed, undid that and relaxed again, and kept any form that was over 0.04 eV lower with no O–O or metal–metal bond. A wider search can still find lower ones. A sputtered or ALD film isn't made so, and its structure may differ.", "known_errors": "At 34 sites r²SCAN's search was repeated with twice the effort and another seed. Of their 60 forms, 49 kept their energy within 0.05 eV. Seven came out lower, by up to 0.4 eV (about 30% of r²SCAN's gap), and four higher, by up to 0.75. Forms in five compositions were relaxed again in cells eight times as large, in r²SCAN at the lower cutoff and with no new search. Some bare vacancies then gave their electrons to the band, and fell by 0.4 to 1.5 eV (30% of r²SCAN's gap or more), so the small cell can hold forms that a film wouldn't. They were all three neutral ones whose filled level lay within 0.3 eV of the conduction edge, three of 13 from there to 0.7, and seven of nine at +1 within 0.6, but none of 13 deeper forms. With electrons kept at the defect, 39 levels moved by 0.05 eV (root mean square; 4% of that gap), and 81 formation energies by 0.06, but 20 others, in which more than five atoms move over 0.5 Å, by 0.18 (15%). At the same structures, 16 r²SCAN levels differed in VASP by 0.04 eV, and 40 formation energies by 0.07 (root mean squares; 3 and 5% of the gap). From each method's conduction edge, 29 levels lay on average 0.57 eV higher in r²SCAN than in the RPA with G₀W₀'s edge, and 0.40 higher in HSE06 (19 and 14% of G₀W₀'s gap). DD-PBE0's and HISS's differed from the RPA's by 2 and 5% of it (root mean squares), though their gaps are 17% wider. Those tests were made before the hydroxyl was searched at −1. With about twice the starts its energy stayed within 0.05 eV at 17 of 24 sites, fell at six, by up to 0.3 eV (about 25% of r²SCAN's gap), and rose at one, by 0.4. A site then also starts from the whole cell's other minima, which lowered about one in eight, by a median of 0.3 eV and up to 1.2. Others may be missed by as much. In cells eight times as large, 20 forms with two electrons trapped beside one H were relaxed again too. Five of the nine whose filled level lay over r²SCAN's conduction edge or within 0.3 eV of it gave them to the band, but none of 11 deeper ones. With their electrons kept, their levels moved by 0.05 eV (root mean square; 3% of r²SCAN's gap). With the hydroxyl, 13 r²SCAN levels differed in VASP by 0.02 eV (2% of the gap), and 11 lay on average 0.57 eV over the RPA's, HSE06's 0.36 over, DD-PBE0's 0.04 under and HISS's 0.06 over (19, 12, 1 and 2% of G₀W₀'s gap). The correction for images puts its whole charge at the H, which by a model of two point charges lowers its level by about 0.02 eV.", "lab_check": "We found no measured thermodynamic level or formation energy of this defect in an amorphous film, so those and their trends with composition are unchecked. r²SCAN and HSE06 make H a shallow donor in crystalline ZnO, In₂O₃ and β-Ga₂O₃, as H or muonium is observed to be, while DD-PBE0 and HISS put its (+1/−1) level 0.3 eV under β-Ga₂O₃'s conduction edge. In dense amorphous InGaZnO₄ each method makes the lowest H⁺ stabler than the lowest H⁻ up to the conduction edge, in all eight cells, and in HSE06 no neutral atom was stable at any of 58 sites, as measured carriers and muons imply. A hydroxyl beside two trapped electrons, which was searched after that check, is stabler than the cell's lowest H⁺ at the edge in one of them in DD-PBE0 and HISS, and in none in r²SCAN or HSE06. With no bar set, H⁻'s filled level there (at the 50 or so sites where it stood out from the valence band) was on average 27% shallower in HSE06 than a measured state that grows with H but may be OH's, and 3 to 6% deeper in HISS and DD-PBE0. Five of hydrogen's harmonic wavenumbers in crystalline ZnO and In₂O₃ were 5.3% from measured ones in r²SCAN (root mean square, with the stretches' anharmonicity taken out), which just misses our bar of 5%. HSE06's gap of amorphous InGaZnO₄ is 21% under measured ones, and DD-PBE0's and HISS's are 8 to 9% over.", "cell": {"atoms": "In42 Ga14 Zn14 O98", "side_Å": 13.0, "film's_density_g/cm³": 6.27}, "site": "cell 3, site 118, an O that was chosen at random, apart from its cell's others", "cell's_gap_eV": {"r²SCAN": 1.14, "HSE06": 2.22, "DD-PBE0": 3.01, "HISS": 3.12, "HSE06, relaxed": 2.33}, "calculated_static_permittivity_in_the_correction": 13.9, "charges": [{"charge": "+1", "starting_structures": "53, of which 10 went to another place or bonding", "hydrogen_is": "a hydroxyl", "hydrogen": [{"nearest_O_Å": 0.972, "next_O_Å": 2.22, "between_those_O_Å": 3.18, "nearest_O's_metals": "In at 2.24 Å (5 O), In at 2.33 Å (6 O), In at 2.37 Å (6 O), Zn at 2.49 Å (5 O)", "Bader_charge_e": 0.58}], "from_the_chosen_site_Å": 2.74, "film's_change": {"furthest_move": "Ga by 0.94 Å", "move_over_0.5_Å": "1 Ga, 2 In, 2 O and 1 Zn", "bonds_broken": "2 In–O, 1 Ga–O and 1 Zn–O", "bonds_made": "3 In–O, 1 Ga–O and 1 Zn–O"}, "atoms_within_3.5_Å_xyz": "H 0.00 0.00 0.00; O 0.87 0.26 0.34; O -2.04 -0.83 -0.31; O 0.42 -2.18 -1.23; Zn -0.36 2.35 0.91; In 1.94 -1.81 0.15; O -1.79 1.96 -0.38; O -0.86 1.08 2.34; O 0.26 -2.27 1.48; Zn -2.37 0.28 1.33; In 1.02 0.07 2.57; O 1.01 1.15 -2.31; Zn -1.01 1.65 -2.05; In 0.41 -0.87 -2.81; In 2.58 1.37 -0.88; In -1.62 -2.58 0.70; O 1.37 3.00 0.19; O 3.22 -0.65 -1.09; O -1.49 -0.01 -3.14", "H's_wavenumbers_cm⁻¹": [3611, 887, 765], "formation_energy_eV": {"r²SCAN": -1.38, "HSE06": -1.3, "DD-PBE0": -0.97, "HISS": -1.06, "HSE06, relaxed": -1.23}, "of_which_the_images'_correction_in_r²SCAN_eV": 0.09}, {"charge": "0", "searched_without": "any start from the hydroxyl beside trapped electrons, which with one electron may be a form too, and the lowest", "starting_structures": "2, of which 2 gave electrons to the conduction band", "no_form": "r²SCAN found none here, and the hybrids weren't tried."}, {"charge": "−1", "searched_as": "H⁻ on metal", "starting_structures": "45, of which 6 went to another place or bonding and 13 gave electrons to the conduction band", "hydrogen_is": "H on metal", "hydrogen": [{"nearest_O_Å": 2.185, "its_metals": "Zn at 1.68 Å (3 O), In at 1.94 Å (5 O)", "Bader_charge_e": -0.43}], "from_the_chosen_site_Å": 2.39, "film's_change": {"furthest_move": "O by 0.83 Å", "move_over_0.5_Å": "2 O", "bonds_broken": "1 Zn–O"}, "atoms_within_3.5_Å_xyz": "H 0.00 0.00 0.00; Zn 1.53 -0.69 0.09; In -0.74 -0.54 1.70; O 0.36 1.96 -0.90; Zn -1.37 -1.55 -1.40; O -1.12 -2.19 0.42; O 1.39 -0.89 2.06; O -0.11 -0.67 -2.81; O 2.74 0.50 -0.82; Ga 2.06 2.13 -0.38; O -2.67 0.32 1.33; O 1.64 -2.56 -0.60; In -0.75 1.48 -2.62; O -0.41 1.29 2.98; O -2.91 -0.40 -1.75; Zn -0.73 3.34 -0.29; Ga 0.21 -3.42 0.38", "H's_wavenumbers_cm⁻¹": [1309, 1258, 624], "highest_filled_Kohn–Sham_level_with_over_8%_on_H,_where_near_or_over_the_valence_edge_eV": {"r²SCAN": -0.67, "HSE06": -1.55, "DD-PBE0": -2.32, "HISS": -2.35, "HSE06, relaxed": -1.61}, "formation_energy_eV": {"r²SCAN": 1.74, "HSE06": 1.58, "DD-PBE0": 1.23, "HISS": 1.16, "HSE06, relaxed": 1.54}, "of_which_the_images'_correction_in_r²SCAN_eV": 0.1, "to_add_for_a_free_energy_eV": {"for its H, against 0.05 bar of H₂": {"100 °C": 0.31}}}, {"charge": "−1", "searched_as": "a hydroxyl beside two trapped electrons", "starting_structures": "99, of which 66 gave electrons to the conduction band, 10 went to another place or bonding and 1 trapped their charge elsewhere in the film", "hydrogen_is": "a hydroxyl", "hydrogen": [{"nearest_O_Å": 0.982, "next_O_Å": 1.79, "between_those_O_Å": 2.76, "nearest_O's_metals": "Zn at 2.07 Å (5 O), Zn at 2.24 Å (4 O), In at 2.27 Å (6 O)", "Bader_charge_e": 0.58}], "trapped_electrons": {"of_the_highest_filled_level": "Ga with 3 O has 20% (and gains 0.67 e), Zn with 3 O has 18% (and gains 0.41 e)", "closest_of_those_metals": "Ga–Zn at 2.34 Å, against 2.90 in the perfect film"}, "from_the_chosen_site_Å": 1.18, "film's_change": {"furthest_move": "O by 1.41 Å", "move_over_0.5_Å": "2 O and 1 Zn", "bonds_broken": "1 Ga–O and 2 Zn–O", "bonds_made": "1 In–O and 2 Zn–O"}, "atoms_within_3.5_Å_xyz": "H 0.00 0.00 0.00; O -0.22 -0.95 0.14; O 0.58 1.69 0.09; Zn 1.23 -1.04 1.61; Zn -0.32 -1.06 -2.10; Ga -0.49 1.74 1.67; O 0.90 0.37 -2.42; Ga 0.07 1.92 -1.77; In -2.49 -0.84 0.05; O -2.14 0.86 1.45; O 0.67 0.74 2.65; Ga 2.40 1.54 0.45; O -2.07 -0.18 -2.03; O 2.93 -0.08 1.18", "H's_wavenumbers_cm⁻¹": [3381, 1101, 905], "trapped_electrons'_Kohn–Sham_level_eV": {"r²SCAN": -0.18, "HSE06": -0.75, "DD-PBE0": -1.47, "HISS": -1.29, "HSE06, relaxed": -0.88}, "formation_energy_eV": {"r²SCAN": 1.19, "HSE06": 1.15, "DD-PBE0": 0.82, "HISS": 1.01, "HSE06, relaxed": 1.1}, "of_which_the_images'_correction_in_r²SCAN_eV": 0.08, "to_add_for_a_free_energy_eV": {"for its H, against 0.05 bar of H₂": {"100 °C": 0.45}}, "relaxed_at_+1,_in_r²SCAN_at_the_lower_cutoff": {"over_the_form_given_at_+1_eV": 0.7, "film's_furthest_atom_from_its_first_place_Å": 0.45}}], "level_(+1/−1)_from_the_conduction_edge_eV": {"r²SCAN": 1.29, "HSE06": 1.22, "DD-PBE0": 0.9, "HISS": 1.04, "HSE06, relaxed": 1.17}, "that_level_with_each_form_at_−1_eV": {"searched as H⁻ on metal": {"r²SCAN": 1.56, "HSE06": 1.44, "DD-PBE0": 1.1, "HISS": 1.11, "HSE06, relaxed": 1.39}, "searched as a hydroxyl beside two trapped electrons": {"r²SCAN": 1.29, "HSE06": 1.22, "DD-PBE0": 0.9, "HISS": 1.04, "HSE06, relaxed": 1.17}}, "stable_charge_at_the_conduction_edge,_before_any_hop": {"r²SCAN": "+1", "HSE06": "+1", "DD-PBE0": "+1", "HISS": "+1", "HSE06, relaxed": "+1"}, "those_methods_agree_on_it": true, "notes": ["In the second form at −1, in r²SCAN, the highest filled level lies over the conduction edge or within 0.3 eV of it, so in a larger cell the band may take its electrons."], "note_on_the_runs": "A run of rough relaxations has up to four, with the time of all and the steps of the longest.", "run_times": ["rough r²SCAN relaxations of a search, in our DFT code, 32 runs (168 to 169 atoms): 65 to 578 s each on 8 vCPUs (AMD EPYC, Intel Xeon).", "relaxations with a learned potential, and not DFT, 2 runs (169 atoms): 7 to 8 s each on one shared H100.", "r²SCAN relaxation and single point, in our DFT code, 6 runs (168 to 169 atoms): 217 to 383 s each on 8 vCPUs (AMD EPYC, Intel Xeon).", "single points in HSE06, DD-PBE0, HISS, with the search for lower states, in our DFT code, 3 runs (168 to 169 atoms): 38 to 48 s each on one H200.", "HSE06 relaxation and single point, in our DFT code, 3 runs (168 to 169 atoms): 22 to 31 s each on one H200.", "r²SCAN force constants by finite differences, in our DFT code, 3 runs (169 atoms): 328 to 1,106 s each on 8 vCPUs (AMD EPYC, Intel Xeon).", "the molecule H₂ in each method, in our DFT code (2 atoms): 46 s on one H200.", "rough r²SCAN relaxations of a search, in our DFT code, 27 runs (168 to 169 atoms): 176 to 3,402 s each on 4 vCPUs (AMD EPYC, Intel Xeon).", "single points in HSE06, DD-PBE0, HISS, with the search for lower states, in our DFT code (169 atoms): 1,880 s on 16 vCPUs (Intel Xeon).", "HSE06 relaxation and single point, in our DFT code (169 atoms): 681 s on 16 vCPUs (AMD EPYC).", "single points in r²SCAN, HSE06, DD-PBE0, HISS, with the search for lower states, in our DFT code (168 atoms): 135 s on one H200.", "single points in HSE06, with the search for lower states, in our DFT code (168 atoms): 39 s on one H200."]}